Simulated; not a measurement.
{"formula": "Sc3AlC3", "space_group": "Pmma", "property": "electric field gradients and quadrupole couplings", "method": {"name": "r²SCAN", "program": "dft", "known_error": "In our tests on 74 crystals, 83 quadrupole couplings of various elements lay typically 10% from the measured ones, and within 25% four times in five, though small ones can be far off."}, "notes": ["The gradients are for atoms at rest. Vzz is the tensor's principal value of largest size. A coupling is the size of eQVzz/h, for the isotope's tabulated quadrupole moment Q (Stone, IAEA, INDC(NDS)-0833, 2021). A site's number counts its element's sites in the structure's order."], "structure": {"cell": {"a": 6.499, "b": 3.3, "c": 9.563}, "sites": [["Sc", "2e", 0.25, 0, 0.0469], ["Sc", "4j", 0.012, 0.5, 0.2947], ["Al", "2e", 0.25, 0, 0.4996], ["C", "2e", 0.25, 0, 0.2906], ["C", "4j", 0.0125, 0.5, 0.9316]], "relaxed_in": "r²SCAN", "starting_structure": "a calculated one, made by putting other elements into a structure from the Materials Project or the Crystallography Open Database and relaxing it with the learned potential PET-OMat"}, "values": {"sites": {"Sc1": {"Vzz_1e21_V_per_m2": -0.51, "asymmetry": 0.7, "isotope": "45Sc", "quadrupole_coupling_size_MHz": 2.72, "highest_NQR_line_MHz": 0.552}, "Sc2": {"Vzz_1e21_V_per_m2": -2.07, "asymmetry": 0.73, "isotope": "45Sc", "quadrupole_coupling_size_MHz": 11.0, "highest_NQR_line_MHz": 2.23}, "Al": {"Vzz_1e21_V_per_m2": -3.91, "asymmetry": 0.08, "Vzz_axis": "along c (towards a neighbouring C)", "isotope": "27Al", "quadrupole_coupling_size_MHz": 13.9, "highest_NQR_line_MHz": 4.15}, "C1": {"Vzz_1e21_V_per_m2": 0.97, "asymmetry": 0.49}, "C2": {"Vzz_1e21_V_per_m2": -4.64, "asymmetry": 0.02}}}, "ground_state": {"method": "r²SCAN", "program": "dft", "energy_above_hull_meV_per_atom": 66, "magnetic_order": "none"}, "notes_on_the_results": {"notes": ["By Löwdin's projections, Al's p orbital along the axis of Vzz holds 0.83 electrons, and the two across it 0.78 each on average. These counts move charge from anions to cations, so they compare only between sites with like neighbours, and to about 0.03 electron. In our tests an imbalance of under 0.2 electron followed the gradient poorly.", "At Sc1, Sc2, C1 and C2, a coarser mesh of k-points may change the gradient by up to a quarter, or by 0.04 × 10²¹ V/m² where it is small."]}, "run_times": {"this_property": ["r²SCAN single point with electric field gradients, 2 runs (14 atoms): 7 s (432 k-points) and 11 s (910 k-points) on 16 vCPUs (AMD EPYC).", "r²SCAN single point (14 atoms, 432 k-points): 9 s on 16 vCPUs (AMD EPYC).", "Together these used 7.2 vCPU-minutes."]}}